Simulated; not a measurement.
{"formula": "VO", "space_group": "Pmmn", "property": "band gap", "method": {"name": "HSE06, without phonons or spin–orbit coupling", "program": "dft", "known_error": "In our tests on seven magnetic oxides of Ti or V, HSE06's gap was 0.9 to 2.2 eV wider than the measured one."}, "notes": ["Whether the gap is direct is judged in the zone of the magnetic cell, which is twice as large as the crystal's primitive cell and folds its bands.", "Excitations within a partly filled d shell can absorb light far below this gap.", "The remaining notes are on the crystal's structure and ground state.", "A non-collinear magnetic order, of which none was calculated, may be lower.", "r²SCAN+U can choose the wrong magnetic order, or give one to a crystal that really has none."], "caution": "The crystal's structure or ground state is in some doubt; see the notes after the results.", "values": {"band_gap_eV": 3.16, "gap_type": "indirect", "least_direct_gap_eV": 3.63, "sizes_of_the_largest_moments_within_atomic_spheres_μB": {"V": 2.17}}, "structure": {"origin_choice": 2, "cell": {"a": 3.149, "b": 4.299, "c": 2.958}, "sites": [["V", "2a", 0.25, 0.25, 0.2146], ["O", "2b", 0.25, 0.75, 0.2818]], "relaxed_in": "r²SCAN+U (U = 1 eV on V)", "starting_structure": "a calculated one from the Materials Project"}, "ground_state": {"method": "r²SCAN+U", "program": "dft", "energy_above_hull_meV_per_atom": 0, "band_gap_eV": 2.28, "magnetic_order": "antiferromagnetic"}, "notes_on_the_results": {"notes": ["The remaining notes are on the crystal's structure and ground state.", "The crystal's relaxation began in space group C2/m with 4 atoms in the primitive cell, and ended within 0.03 Å of the higher symmetry of space group Pmmn.", "The lowest calculated mixture of competing phases rests on the fitted energy of V, with which that metal's compounds are usually off by 0.1 eV for each of its atoms, and seldom by over 0.3. Alloys and other metal-rich compounds of V are left out in r²SCAN+U, and one of them might lower the mixture."]}, "run_times": {"this_property": ["HSE06 single point with band energies (8 atoms, 108 k-points, bands at 7 k-points, spin-polarised): 2.0 min on 16 vCPUs (AMD EPYC)."]}}